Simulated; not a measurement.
{"formula": "ZrAs2O7", "space_group": "C2/c", "property": "spin–orbit splittings at the band edges", "method": {"name": "r²SCAN with spin–orbit coupling", "program": "dft", "known_error": "In our tests on 11 semiconductors with no atom heavier than tellurium, r²SCAN's split-off energies were typically 5% under the measured ones (in Carrier and Wei, arXiv:cond-mat/0403409), while its gaps are usually too narrow, and its spin splittings have had only one test against measurement (Sakano et al., arXiv:1205.3005)."}, "notes": ["The bands, and so the gap, were made self-consistent with spin–orbit coupling, with no atom moved.", "The crystal has an inversion, which with time reversal keeps every level twofold, so no band's spins are split.", "Coordinates of k are in the reciprocal axes of the conventional cell.", "The remaining notes are on the crystal's structure and ground state.", "The gap in r²SCAN is typically 20 to 30% too narrow, by our tests."], "structure": {"cell": {"a": 7.156, "b": 8.314, "c": 9.847, "beta": 103.07}, "sites": [["Zr", "4a", 0, 0, 0], ["As", "8f", 0.1892, 0.3633, 0.2017], ["O", "4e", 0, 0.4651, 0.25], ["O", "8f", 0.1042, 0.1884, 0.1319], ["O", "8f", 0.1446, 0.1599, 0.6508], ["O", "8f", 0.2411, 0.0184, 0.9135]], "relaxed_in": "r²SCAN", "starting_structure": "a guess, made by putting other elements into another crystal's structure, and relaxing or resizing it with learned potentials"}, "values": {"r²SCAN_gap_without_the_coupling_eV": 4.74, "r²SCAN_gap_with_the_coupling_eV": 4.74, "valence_top_at": "near k = (0.08, 0.03, 0.19)", "conduction_bottom_at": "zone-boundary point k = (0, 1, 0)", "valence_spin_splitting_meV": 0, "valence_spin_splitting_coefficient_α_eV_Å": 0, "conduction_spin_splitting_meV": 0, "conduction_spin_splitting_coefficient_α_eV_Å": 0}, "ground_state": {"method": "r²SCAN", "program": "dft", "energy_above_hull_meV_per_atom": 0, "magnetic_order": "none"}, "notes_on_the_results": {"notes": ["Without the coupling, neither edge is a threefold level that lies clear of the other bands, so no split-off energy is given."]}, "run_times": {"this_property": ["r²SCAN+SOC single point with band energies (20 atoms, 45 k-points, with a search for the band edges over many further k-points): 22 s on 16 vCPUs (AMD EPYC)."]}}